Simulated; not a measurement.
{"formula": "Ba2HfO2S2", "space_group": "I4/mmm", "property": "dielectric response", "method": {"name": "r²SCAN perturbation theory, at 0 K", "program": "dft", "known_error": "In our tests against measurements, in r²SCAN, electronic permittivities under 5, in transition metals' compounds, were typically 10% off (4 crystals), and static ones over 40 were from 6 to 130% too high, the largest worst (8, mostly measured at room temperature)."}, "notes": ["The indices and the reflectance, at normal incidence, hold well below the gap and above the vibrations, and the polarisability is by Clausius and Mossotti's relation. A single permittivity is a mean over directions, and the single index and the reflectance follow from the mean electronic permittivity. The principal indices are listed lowest first, and the birefringence is their spread.", "Tensors have x along a and y in the plane of a and b, and a Born tensor is that of the atom at its site's listed position, with a row for each direction of the field.", "The listed frequencies are harmonic, at Γ and transverse, with each degenerate set given once. Stability away from Γ wasn't calculated.", "The values leave out spin–orbit coupling.", "The remaining notes are on the crystal's structure and ground state.", "The gap in r²SCAN is typically 20 to 30% too narrow, by our tests.", "With spin–orbit coupling a gap in r²SCAN is usually too narrow, so it needn't be nearer the real one than the gap without."], "structure": {"cell": {"a": 4.314, "c": 15.804}, "sites": [["Ba", "4e", 0, 0, 0.3682], ["Hf", "2a", 0, 0, 0], ["O", "4c", 0, 0.5, 0], ["S", "4e", 0, 0, 0.1627]], "relaxed_in": "r²SCAN", "starting_structure": "a calculated one from the Alexandria database"}, "values": {"static_permittivity": 74.3, "electronic_permittivity": 4.97, "ionic_permittivity": 69.4, "refractive_index": 2.23, "principal_refractive_indices": [2.216, 2.216, 2.254], "birefringence": 0.038, "reflectance_below_the_gap": 0.145, "electronic_polarisability_Å3_per_formula_unit": 20.0, "static_permittivity_tensor": [[103, 0, 0], [0, 103, 0], [0, 0, 16.6]], "electronic_permittivity_tensor": [[4.91, 0, 0], [0, 4.91, 0], [0, 0, 5.08]], "born_charges_e": [{"site": "Ba", "mean": 2.6, "tensor": [[2.7, 0, 0], [0, 2.7, 0], [0, 0, 2.4]]}, {"site": "Hf", "mean": 5.65, "tensor": [[5.82, 0, 0], [0, 5.82, 0], [0, 0, 5.3]]}, {"site": "O", "mean": -2.95, "tensor": [[-1.89, 0, 0], [0, -4.98, 0], [0, 0, -1.97]]}, {"site": "S", "mean": -2.48, "tensor": [[-2.18, 0, 0], [0, -2.18, 0], [0, 0, -3.08]]}], "infrared_active_frequencies_cm-1": [58, 101, 143, 223, 225, 366, 367], "permittivity_that_each_adds": [50.4, 1.54, 14.5, 0.23, 2.14, 0.41, 0.18], "other_optical_frequencies_cm-1": [81, 110, 227, 269, 307], "highest_polar_longitudinal_frequency_cm-1": 453}, "ground_state": {"method": "r²SCAN", "program": "dft", "energy_above_hull_meV_per_atom": 87, "magnetic_order": "none"}, "notes_on_the_results": {"notes": ["Of the 69.4 that the ions add to the mean permittivity, 50.4 comes from the vibration at 58 cm⁻¹ (kinetic energy 63% Hf, 14% Ba, 12% O and 10% S) and 14.5 from that at 143 cm⁻¹ (71% O and 24% Ba). The polar vibrations' mean frequency, weighted by what each adds and taken over inverse squares, is 66 cm⁻¹.", "The lowest optical vibration's kinetic energy is 63% Hf, 14% Ba, 12% O and 10% S, and the highest one's 84% O and 11% S.", "The structure's symmetry forbids piezoelectricity."]}, "run_times": {"this_property": ["r²SCAN DFPT Γ-point phonons, permittivity and Born charges with their ground state (7 atoms, 100 k-points, further k-points of its own for the field's response): 23 s on 16 vCPUs (Intel Xeon)."]}}